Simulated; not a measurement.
{"formula": "SnSe", "space_group": "Cmcm", "property": "Seebeck coefficient against doping and temperature", "of": {"carriers": "electrons"}, "method": {"name": "Boltzmann equation at a constant relaxation time, on HSE06's bands with spin–orbit coupling, as our own script fitted them to its levels and r²SCAN's", "program": "The DFT code and BoltzTraP2 26.3.1", "known_error": "In our tests on 16 doped crystals with gaps under 1 eV in r²SCAN, it missed 66 measured coefficients by 20 μV/K in the median, and nine in ten by under 70."}, "notes": ["BoltzTraP2 interpolated the bands from 544 k-points that symmetry leaves distinct, and misses further points near the edges by about 1 meV.", "The undoped values hang on the gap, and the coefficient above all on the assumption that electrons and holes have the same relaxation time. At 300 K they hold only for a perfect crystal, since a real one's defects can outnumber so few carriers.", "Each mass is that of one parabolic band with as many electrons and the same conductivity or Seebeck coefficient. Those are of the electrons alone, and count the undoped crystal's own among them.", "The values without an axis are for grains of all orientations side by side.", "While one sign of carrier conducts, the coefficient depends on how the relaxation time changes with energy, and not on its length. The second set of values has scattering in proportion to the density of states, which in doped crystals missed measurements by more, nearly always falling short, and sometimes had the wrong sign.", "Doping only moves the Fermi level in the static crystal's bands, which is crude at 10²¹ per cm³. Phonon drag and polarons are left out, and whether the crystal can be so doped or so heated isn't calculated.", "The remaining notes are on the crystal's structure and ground state.", "A real form can lie above another if it is made at high pressure or temperature. DFT can also misrank two forms, as r²SCAN puts rutile above anatase, and hcp Co above bcc."], "caution": "Some of these results are doubtful; see the notes after them.", "values": {"net_doping_per_cm3": [1e+18, 1e+19, 1e+20, 1e+21], "seebeck_coefficient_microvolt_per_K": {"300 K": [-378, -189, -57, null], "600 K": [-416, -274, -117, null], "900 K": [-75, -309, -174, null]}, "seebeck_coefficient_with_scattering_by_density_of_states_microvolt_per_K": {"300 K": [-336, -153, -29, null], "600 K": [-346, -226, -62, null], "900 K": [-51, -239, -93, null]}, "seebeck_coefficient_by_axis_microvolt_per_K": {"a": {"300 K": [-395, -204, -79, null], "600 K": [-238, -314, -176, null], "900 K": [270, -280, -254, null]}, "b": {"300 K": [-377, -188, -53, null], "600 K": [-456, -269, -105, null], "900 K": [-399, -322, -155, null]}, "c": {"300 K": [-381, -192, -75, null], "600 K": [-224, -296, -159, null], "900 K": [298, -238, -225, null]}}, "conductivity_over_relaxation_time_1e18_per_ohm_m_s": {"300 K": [0.15, 1.5, 15, null], "600 K": [0.16, 1.5, 15, null], "900 K": [0.57, 1.6, 14, null]}, "conductivity_over_relaxation_time_by_axis_1e18_per_ohm_m_s": {"a": {"300 K": [0.021, 0.22, 2.7, null], "600 K": [0.033, 0.26, 3.3, null], "900 K": [0.31, 0.39, 4.2, null]}, "b": {"300 K": [0.4, 4.0, 37, null], "600 K": [0.4, 3.8, 36, null], "900 K": [0.9, 3.7, 33, null]}, "c": {"300 K": [0.038, 0.38, 4.0, null], "600 K": [0.052, 0.4, 4.7, null], "900 K": [0.49, 0.56, 5.5, null]}}, "undoped_seebeck_coefficient_microvolt_per_K": {"300 K": 170, "600 K": 79, "900 K": 36}, "undoped_seebeck_coefficient_with_scattering_by_density_of_states_microvolt_per_K": {"300 K": 478, "600 K": 160, "900 K": 31}, "undoped_seebeck_coefficient_by_axis_microvolt_per_K": {"a": {"300 K": 775, "600 K": 471, "900 K": 341}, "b": {"300 K": -714, "600 K": -471, "900 K": -388}, "c": {"300 K": 757, "600 K": 470, "900 K": 360}}, "undoped_conductivity_over_relaxation_time_1e18_per_ohm_m_s": {"300 K": 0.00029, "600 K": 0.065, "900 K": 0.55}, "undoped_conductivity_over_relaxation_time_by_axis_1e18_per_ohm_m_s": {"a": {"300 K": 0.00019, "600 K": 0.044, "900 K": 0.37}, "b": {"300 K": 0.00035, "600 K": 0.081, "900 K": 0.71}, "c": {"300 K": 0.00033, "600 K": 0.07, "900 K": 0.58}}, "undoped_carriers_of_each_sign_per_cm3": {"300 K": 730000000000000.0, "600 K": 1.8e+17, "900 K": 1.8e+18}, "fermi_level_above_the_conduction_band_bottom_eV": {"300 K": [-0.05, 0.02, 0.19, null], "600 K": [-0.15, -0.03, 0.17, null], "900 K": [-0.21, -0.09, 0.14, null]}, "conductivity_mass_in_electron_masses": {"300 K": [0.18, 0.19, 0.19, null], "600 K": [0.19, 0.19, 0.19, null], "900 K": [0.19, 0.19, 0.2, null]}, "seebeck_mass_in_electron_masses": {"300 K": [0.41, 0.4, 0.41, null], "600 K": [0.41, 0.41, 0.47, null], "900 K": [0.47, 0.47, 0.55, null]}, "highest_power_factor_over_relaxation_time_1e10_W_per_m_K2_s": {"300 K": 13, "600 K": 47, "900 K": 92}, "doping_at_that_power_factor_per_cm3": {"300 K": 7e+20, "600 K": 7e+20, "900 K": 9e+20}, "seebeck_coefficient_at_that_power_factor_microvolt_per_K": {"300 K": -37, "600 K": -69, "900 K": -93}, "with_a_coefficient_of_at_least_100_microvolt_per_K": {"highest_power_factor_over_relaxation_time_1e10_W_per_m_K2_s": {"300 K": 5.8, "600 K": 23, "900 K": 89}, "doping_at_that_power_factor_per_cm3": {"300 K": 2e+19, "600 K": 2e+20, "900 K": 7e+20}, "seebeck_coefficient_at_that_power_factor_microvolt_per_K": {"300 K": -136, "600 K": -100, "900 K": -101}}, "gap_of_these_bands_eV": 0.45}, "structure": {"cell": {"a": 4.249, "b": 11.787, "c": 4.224}, "sites": [["Sn", "4c", 0, 0.1252, 0.25], ["Se", "4c", 0, 0.3547, 0.25]], "relaxed_in": "r²SCAN+rVV10", "starting_structure": "a measured one from the Crystallography Open Database"}, "ground_state": {"method": "r²SCAN+rVV10", "program": "dft", "energy_above_hull_meV_per_atom": 20, "magnetic_order": "none"}, "notes_on_the_results": {"notes": ["The bands are r²SCAN's, corrected by a fit to HSE06's own levels at 56 k-points. Near the edges the fit misses a point that is left out of it by about 3 meV, on average.", "The bands have a gap of 0.45 eV, against a gap of 0.29 eV in r²SCAN with spin–orbit coupling.", "Within 0.3 eV of their bottom, the conduction bands have minima at the zone-boundary point k = (0, 1, 0) (one valley) and at a point near k = (0, 1, 0.33) (2 valleys, 0.22 eV higher). Here k is in the reciprocal axes of the conventional cell. Valleys with a barrier of under 15 meV between them count as one.", "The undoped crystal's own electrons and holes change the coefficient by 10 μV/K or more up to 10¹⁸ per cm³ at 600 K and up to 10¹⁹ at 900 K, and the second set's often at heavier doping and lower temperature too. Those values hang on the gap, and on giving electrons and holes the same relaxation time.", "A null Seebeck coefficient at one doping is where the Fermi level would lie over 0.5 eV beyond the gap, which wasn't calculated.", "The highest power factor is sought among the dopings of 10¹⁷ to 10²¹ per cm³ that give the coefficient the carriers' own sign, and leave the Fermi level within 0.5 eV of the gap. At 300, 600 and 900 K it is still rising at one of those limits. At 300, 600 and 900 K its coefficient is under 100 μV/K in size, so the carriers' own conduction of heat would leave a poor thermoelectric.", "The remaining notes are on the crystal's structure and ground state.", "The crystal lies 20 meV per atom above another structure of this formula, one from the Materials Project in space group Pnma.", "In r²SCAN+rVV10, a gap as narrow as this crystal's is often half the real one, or less."]}, "run_times": {"this_property": ["r²SCAN single point, 2 runs (4 atoms): 4 s (120 k-points) and 7 s (420 k-points) on 4 vCPUs (AMD EPYC).", "r²SCAN single point with band energies, 3 runs (4 atoms, 216 k-points): from 7 s (bands at 203 k-points) to 7 s (bands at 24 k-points) on 4 vCPUs (AMD EPYC), summing to 21 s.", "r²SCAN+SOC single point with band energies, 4 runs (4 atoms, 200 k-points): from 9 s (bands at 80 k-points) to 14 s (bands at 208 k-points) on 16 vCPUs (AMD EPYC), summing to 47 s.", "r²SCAN+SOC single point with band energies, 4 runs (4 atoms, 200 k-points): from 9 s (bands at 40 k-points) to 14 s (bands at 18 k-points) on 4 vCPUs (AMD EPYC), summing to 46 s.", "Gaussian-process model of a hybrid's correction to the bands, 3 runs: 1 to 2 s each on 4 vCPUs (AMD EPYC), summing to 4 s.", "HSE06+SOC single point with band energies, 2 runs (4 atoms, 75 k-points, light settings): 47 s (bands at 17 k-points) and 51 s (bands at 21 k-points) on 16 vCPUs (AMD EPYC).", "BoltzTraP2, band interpolation and Boltzmann transport (4 atoms, 4 bands, 544 irreducible k-points): 32 s on 4 vCPUs (AMD EPYC).", "BoltzTraP2, band interpolation and search for valleys (4 atoms, 4 bands, 544 irreducible k-points): 29 s on 4 vCPUs (AMD EPYC).", "Together these used 48 vCPU-minutes."]}}